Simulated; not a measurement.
{"formula": "K2CaZnAs2", "space_group": "Ibam", "property": "refractive index and optical absorption", "method": {"name": "r²SCAN+rVV10 by independent particles, moved to HSE06's gap, without excitons, local fields, phonons or spin–orbit coupling", "program": "dft", "known_error": "In our tests on 54 crystals with direct gaps over 1.2 eV, it missed the refractive index measured below the gap by 3% on average, while Abbe numbers were about a quarter too high, and absorption near the edge was often only half the measured."}, "notes": ["The onsets share the error of HSE06's gap. In our tests on 150 semiconductors to which it gave 1 to 4 eV, HSE06 missed the measured gap by 0.3 eV on average, and was up to about 1 eV too narrow in ionic ones.", "The remaining notes are on the crystal's structure and ground state.", "The gap in r²SCAN+rVV10 is typically 20 to 30% too narrow, by our tests."], "caution": "Some of these results are doubtful; see the notes after them.", "values": {"refractive_index_at_long_wavelengths": 2.65, "electronic_permittivity": 7.01, "refractive_index_at_589_nm": 3.23, "refractive_index_at_589_nm_by_polarisation": {"along a": 3.25, "along b": 3.12, "along c": 3.3}, "birefringence_at_long_wavelengths": 0.192, "birefringence_at_589_nm": 0.178, "abbe_number": null, "onset_of_direct_absorption_at_1_per_μm_eV": 1.93, "onset_above_band_gap_eV": 0.34, "onset_of_direct_absorption_at_10_per_μm_eV": 2.49, "direct_absorption_at_589_nm_per_μm": 3.4, "efficiency_of_an_ideal_solar_cell_0.5_μm_thick_by_direct_absorption_percent": 19.0}, "structure": {"cell": {"a": 6.68, "b": 14.918, "c": 6.745}, "sites": [["K", "8j", 0.2234, 0.3203, 0], ["Ca", "4a", 0, 0, 0.25], ["Zn", "4b", 0.5, 0, 0.25], ["As", "8j", 0.2197, 0.5933, 0]], "relaxed_in": "r²SCAN+rVV10", "starting_structure": "a calculated one from the Alexandria database"}, "ground_state": {"method": "r²SCAN+rVV10", "program": "dft", "energy_above_hull_meV_per_atom": 37, "magnetic_order": "none"}, "notes_on_the_results": {"notes": ["Every transition is moved up by 0.25 eV, which makes the least direct gap 1.88 eV, as in HSE06. The band gap in HSE06 is 1.59 eV, and without phonons nothing is absorbed between the two.", "The transition across r²SCAN+rVV10's least direct gap, at Γ, is allowed: its Kane energy 2|p|²/m is 5.00 eV, as a mean over polarisations (7.0 along a, 0.00 along b and 8.0 along c). That is summed over the 2 transitions within about 0.03 eV of the lowest.", "Some polarisation reaches 1 per μm at 1.90 eV, and at 2.06 eV all of them do, a spread of 0.16 eV. By axis, it is first reached at 1.93 eV along a, 2.06 eV along b and 1.90 eV along c.", "Up to 9 eV, the mean ε₂, smoothed by 0.1 eV, has peaks of 11 at 3.9 eV and 10 at 4.7 eV.", "Light of 589 nm lies above the direct gap, so the index there is the real part of a complex one, which we haven't tested and which can change fast with the wavelength. The mean index rises by 0.5931 from 656 to 486 nm, for an Abbe number of 3.8, which doesn't count, since the crystal absorbs at or near those wavelengths.", "Sunlight (AM1.5G) offers 25.7 mA/cm² above the band gap of 1.59 eV, of which a film 500 nm thick on a mirror, with no reflection at its front, absorbs 16.1 by direct transitions. With only the radiative loss of a perfect absorber with that gap, a film's efficiency would be 19.0%."]}, "run_times": {"this_property": ["HSE06 single point with band energies (12 atoms, 48 k-points, bands at 7 k-points): 24 s on 16 vCPUs (Intel Xeon).", "r²SCAN+rVV10 single point with independent-particle optics (12 atoms, 72 k-points, 36-point k-mesh for the optics, 140 bands, k·p interpolation between the k-points): 52 s on 4 vCPUs (Intel Xeon).", "r²SCAN+rVV10 single point with independent-particle optics (12 atoms, 72 k-points, 1 k-point for the optics, 33 empty bands): 39 s on 4 vCPUs (Intel Xeon).", "Together these used 12 vCPU-minutes."]}}